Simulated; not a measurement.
{"formula": "YFeF6", "space_group": "R-3", "property": "magnetic ordering temperature, exchange couplings and magnons", "method": {"name": "r²SCAN+U (U = 2.5 eV on Fe) fit to collinear orders' energies, with a classical Monte Carlo", "program": "The DFT code and UppASD 6.0.2", "known_error": "On oxides and fluorides with a U it was mostly too low, and came within a quarter of the measured ordering temperature for 7 of 9 in our first test but only 1 of 11 in a second, where it gave 0.1 to 2 times the measured one, and it was far too high for a ferromagnetic iodide."}, "notes": ["The couplings are from the energies of collinear orders, with the relaxed crystal held. 12 runs were made, in cells of up to 32 atoms. The k-meshes have 16 to 36 points.", "The magnons are from linear spin-wave theory without anisotropy.", "The Curie–Weiss temperature is much rougher than an ordering temperature, and can have the wrong sign where couplings compete.", "A coupling's neighbours are the number of such pairs that an atom of its first site has, on average.", "With the same couplings, quantum spins S would have mean-field and Curie–Weiss temperatures (S + 1)/S times as large as these classical ones.", "With a U the couplings and magnons may still be too strong. Classical spins order too low, which can hide that in the temperature.", "The remaining notes are on the crystal's structure and ground state.", "In our tests on five chlorides and bromides, the gap in r²SCAN with a U was up to 1.5 eV too narrow. We have tested no fluoride, whose gap may be several eV too narrow.", "r²SCAN+U can choose the wrong magnetic order, or give one to a crystal that really has none."], "structure": {"cell": {"a": 5.543, "c": 14.29}, "sites": [["Y", "3a", 0, 0, 0], ["Fe", "3b", 0, 0, 0.5], ["F", "18f", 0.0215, 0.4204, 0.2452]], "relaxed_in": "r²SCAN+U (U = 2.5 eV on Fe)", "starting_structure": "a calculated one, made by putting other elements into a structure from the Materials Project or the Crystallography Open Database and relaxing it with the learned potential PET-OMat"}, "values": {"neel_temperature_K": 4.7, "mean_field_temperature_K": 6.0, "curie_weiss_temperature_K": -7.3, "model_keeps_the_order": true, "magnon_bandwidth_meV": 0.69, "fastest_magnon_speed_km_per_s": 0.5, "mean_spins_with_what_they_induce_μB": {"Fe": 5.0}, "chief_couplings": [{"pair": "Fe–Fe", "distance_Å": 5.54, "neighbours": 6, "spins": "parallel", "J_meV": -0.03}, {"pair": "Fe–Fe", "distance_Å": 5.74, "neighbours": 6, "spins": "opposed", "J_meV": -0.04}, {"pair": "Fe–Fe", "distance_Å": 7.98, "neighbours": 6, "spins": "opposed", "J_meV": -0.25}]}, "ground_state": {"method": "r²SCAN+U", "program": "dft", "energy_above_hull_meV_per_atom": 57, "magnetic_order": "antiferromagnetic"}, "notes_on_the_results": {"notes": ["They are fitted to E = −Σ J e·e over pairs of unit vectors, so a positive J favours parallel spins. There are 3 couplings, out to 8.0 Å, which take in those of longer bonds. The fit misses the energies by 0.00 meV per spin, where those energies span 1.7 meV per spin.", "All of one atom's couplings add up to: Fe +1.54 meV. In such a sum each counts as positive where it favours this order. In the model, parallel spins lie 1.7 meV per spin above this order, with the structure held.", "In the model this order is stable against every small turn, so no spiral, canting or other order lies lower."]}, "run_times": {"this_property": ["r²SCAN+U single point, 6 runs (16 atoms, spin-polarised): from 10 s to 20 s (both of those: 32 k-points) on 4 vCPUs (Intel Xeon), summing to 94 s.", "r²SCAN+U single point, 6 runs (32 atoms, spin-polarised): from 10 s (16 k-points) to 21 s (3×3×3 k-mesh) on 16 vCPUs (Intel Xeon), summing to 95 s.", "UppASD, classical Heisenberg Monte Carlo temperature scan with the model's ground state and spin waves (2 spins and 18 couplings per cell, supercells of some thousands of spins): 14 s on 16 vCPUs (Intel Xeon).", "Together these used 35 vCPU-minutes."]}}